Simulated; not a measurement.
{"formula": "CaEuTi2N4", "space_group": "Pmm2", "property": "band gap", "method": {"name": "HSE06, without phonons or spin–orbit coupling", "program": "our DFT code", "known_error": "In our tests on three rock-salt chalcogenides of divalent europium, HSE06's gap was 1 to 1.5 eV narrower than the measured one, and we have no test on its other compounds."}, "notes": ["With divalent europium this gap depends on the code: VASP's is usually about 0.3 eV narrower than our DFT code's.", "HSE06 with spin–orbit coupling isn't set up here for magnets.", "The remaining notes are on the crystal's structure and ground state.", "r²SCAN can make the volume of a compound of divalent Eu 5% too small.", "r²SCAN can choose the wrong magnetic order in a metal."], "caution": "The crystal's structure or ground state is in some doubt; see the notes after the results.", "structure": {"cell": {"a": 3.659, "b": 3.946, "c": 7.539}, "sites": [["Ca", "1a", 0, 0, 0], ["Eu", "1d", 0.5, 0.5, 0.3103], ["Ti", "1a", 0, 0, 0.5666], ["Ti", "1d", 0.5, 0.5, 0.7445], ["N", "1a", 0, 0, 0.3196], ["N", "1b", 0, 0.5, 0.6278], ["N", "1c", 0.5, 0, 0.6813], ["N", "1d", 0.5, 0.5, 0.9893]], "relaxed_in": "r²SCAN", "starting_structure": "a calculated one from the Open Quantum Materials Database"}, "values": {"band_gap_eV": 0.08, "gap_type": "direct", "valence_top_at": "Γ", "conduction_bottom_at": "Γ", "least_direct_gap_eV": 0.08, "band_gap_with_spin_orbit_eV": null}, "ground_state": {"method": "r²SCAN", "program": "our DFT code", "energy_above_hull_meV_per_atom": 3, "band_gap_eV": 0.0, "magnetic_order": "ferromagnetic", "kind_of_order_is_decided_in_this_method": false}, "notes_on_the_results": {"notes": ["Both edges belong to the majority spin.", "The remaining notes are on the crystal's structure and ground state.", "The crystal's relaxation began in space group P4mm with 8 atoms in the primitive cell, and didn't keep that symmetry.", "The magnetic order is undecided, since the lowest states are too close to rank with confidence.", "r²SCAN puts europium's filled 4f states too high, which often closes a gap, and then makes its magnetic order unreliable. In that functional the crystal's electrons nearly fill whole bands, so the real one may well be a semiconductor."]}, "run_times": {"this_property": ["Our DFT code, HSE06 single point with band energies, 5 runs (8 atoms, 128 k-points, spin-polarised): from 63 s to 1.9 min (both of those: bands at 4 k-points) on 16 vCPUs (Intel Xeon), summing to 8.5 min.", "Our DFT code, PBEsol+U single point, 2 runs (8 atoms, 24 k-points, spin-polarised): 6 to 7 s each on 4 vCPUs (Intel Xeon).", "Our DFT code, PBEsol+U search for the lowest filling of the orbitals (8 atoms, 24 k-points, spin-polarised, light settings): 8 s on 4 vCPUs (Intel Xeon).", "Together these used 2.3 vCPU-hours."]}}